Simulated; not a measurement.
{"material": "amorphous SiO₂/largely crystalline HfO₂ with an oxide layer of 75% Sr and 25% In", "family": "dipole layers between amorphous silica and largely crystalline hafnia", "design": {"dopant": "Sr", "codopant": "In", "share": 25}, "added_cations_1e14_per_cm2": {"In": 1.81, "Sr": 5.44}, "method": "Learned potentials made this structure. NEP89 quenched the two films, and PET-MAD relaxed them, and then, with every mass set to 25 u, melted the middle of the stack at 5000 K, held it at 3200 K for 4.5 ps, cooled it to 1400 K in 9 ps and then to 100 K, and relaxed it. r²SCAN at 500 eV (PAW, Γ point, dipole correction) then relaxed it for up to 12 steps, towards 0.12 eV/Å. Atoms tagged 0 stayed where the potentials put them, and those tagged 2 moved as one body. The undoped stacks' and crystalline oxides' values were calculated beforehand in the DFT code, with the same PAW files. A threshold shift is the vacuum step of a blank, which is the same stack with a layer of HfO₂, less this stack's.", "check_against_measurements": "This method missed its check: for six elements, differences between mean shifts were 0.32 V off, where 0.25 was allowed and predicting no change gives 0.44. That supports a large change's direction, and not its size. The other quantities are unchecked. No measured shift was compared for In. Measured with Sr alone, in other stacks: the most negative of five caps of unknown dose (Kirsch et al., Applied Physics Letters, 2008), whose shifts were 0.25 to 0.6 V in size (Sivasubramani et al., VLSI Symposium 2007).", "limits": "There is no silicon channel, gate metal or fixed charge, and the layer was put at the interface by hand. The potentials have no explicit long-range electrostatics. PET-MAD's energies favour large dipoles more than r²SCAN's do, so it probably exaggerates differences between layers. The slab's free faces can set its gap. The melt's height is fixed by an assumed volume for each oxide, which the added thickness mostly repeats.", "note": "This is one small glass. Its step scatters from glass to glass by 0.6 to 1.2 V, depending on the layer, so only the mean of many is a prediction. A state's shares are as the DFT code divides it among the atoms, and another division would give other shares.", "zero_of_the_shifts": "The blank only adds HfO₂ to HfO₂, which should shift nothing, yet its vacuum step lies 0.26 ± 0.05 V from that of the stack with no layer, for an unknown cause. So the zero of these shifts is unsure by about that much, and those from the blank were mostly more negative than the measured ones.", "threshold_shift_of_all_cells_V": {"mean": -1.067, "standard_error": 0.08, "cells": 127, "mean_from_the_stack_with_no_layer": -0.805}, "r2SCAN": {"vacuum_step_hafnia_less_silica_eV": -0.799, "slab_gap_eV": 3.293, "highest_filled_state_shares": {"O": 0.95, "Si": 0.01, "Hf": 0.01, "Sr": 0.02, "In": 0.0}, "lowest_empty_state_shares": {"O": 0.56, "Si": 0.07, "Hf": 0.02, "Sr": 0.07, "In": 0.27}, "threshold_shift_V": -1.042, "largest_force_left_eV_per_angstrom": 0.089, "dopants": {"In": {"effective_coordination_number": 4.08, "oxygen_bond_angstrom": 2.104, "share_of_its_oxygens_on_Si": 0.78, "share_of_its_oxygens_on_Hf": 0.33}, "Sr": {"effective_coordination_number": 5.48, "oxygen_bond_angstrom": 2.527, "share_of_its_oxygens_on_Si": 0.68, "share_of_its_oxygens_on_Hf": 0.36}}, "Si_O_Si_bridges": 41, "oxygens_on_one_Si": 14, "O_O_bonds": 0}, "structure_from_the_learned_potentials": {"cell_angstrom": [10.5, 10.5, 29.0], "elements": "O Si O Si O O Si Si O Si O Si O O O O Si O O O O Si Si O O O Si O O O O O Si O O O O Si O O O O Si O O Si Si Si O O O Si O O Si O O O O O O Si Si O O O O O Si Si Si Si O Hf O O Hf O O O Hf Hf O O O Hf O Hf O Hf O O Hf O O O O Hf O O O O O Hf Hf O O Hf Hf O O Hf Hf O Hf O O Hf O O O O O O O O Hf O Hf O Hf O O O O O O Hf O O O Hf Hf Hf O O O O O Sr In In Sr O O Sr Sr Sr O O Sr", "tags": "00111000011111000101011110011001010101110110101111110011011000000000001111222222211212111121222212111111212122222222212111122221112212121111211111111111111111111", "positions_angstrom": [[10.264, 2.8, 5.322], [2.263, 7.018, 6.866], [5.213, 5.178, 12.395], [6.378, 0.677, 12.171], [3.729, 6.509, 10.742], [3.798, 2.827, 8.111], [10.419, 5.594, 7.361], [8.931, 3.667, 5.83], [3.517, 6.931, 5.863], [4.926, 5.306, 10.784], [4.374, 1.143, 9.93], [3.604, 2.579, 9.679], [0.174, 5.662, 12.146], [1.974, 1.243, 13.008], [2.628, 7.058, 8.446], [5.298, 7.05, 7.687], [6.586, 6.3, 8.279], [4.857, 1.06, 12.738], [7.691, 7.498, 8.344], [8.883, 6.367, 10.286], [1.378, 5.684, 6.683], [1.026, 10.384, 12.805], [3.522, 1.638, 13.473], [9.038, 2.656, 9.864], [0.768, 10.374, 11.184], [4.754, 1.205, 6.169], [3.985, 2.627, 6.506], [6.251, 10.187, 10.865], [2.025, 9.28, 13.518], [5.816, 10.239, 8.14], [1.142, 0.468, 5.952], [6.119, 5.81, 9.79], [9.658, 3.0, 8.392], [10.123, 10.21, 13.603], [2.437, 2.69, 5.958], [5.315, 4.201, 14.897], [10.167, 6.987, 8.138], [9.123, 5.849, 11.787], [4.411, 3.863, 10.341], [4.233, 8.938, 9.778], [7.506, 3.908, 5.044], [1.778, 8.262, 10.411], [5.172, 10.278, 9.658], [3.308, 9.922, 7.262], [7.18, 10.419, 13.344], [5.055, 7.336, 6.099], [0.699, 9.425, 9.878], [9.076, 7.486, 9.186], [8.283, 4.423, 11.865], [7.098, 2.061, 11.683], [9.663, 8.855, 9.824], [4.328, 4.602, 13.71], [1.452, 8.335, 6.358], [1.031, 9.946, 8.358], [3.197, 7.725, 9.77], [2.136, 2.542, 10.183], [5.306, 8.948, 5.876], [3.465, 3.259, 13.212], [8.408, 6.919, 12.775], [5.923, 6.235, 5.234], [10.247, 4.506, 8.544], [1.723, 9.815, 6.936], [6.281, 4.722, 5.805], [6.855, 5.044, 7.294], [4.933, 3.802, 5.877], [8.547, 2.899, 7.213], [9.44, 5.187, 6.14], [0.447, 2.175, 7.806], [0.943, 2.064, 6.237], [4.836, 10.209, 6.834], [7.066, 8.252, 16.043], [8.547, 2.806, 11.472], [9.425, 8.172, 18.292], [0.63, 9.322, 18.494], [0.66, 6.401, 23.893], [0.655, 8.843, 23.954], [9.41, 2.455, 23.531], [2.406, 6.45, 21.934], [4.156, 6.4, 23.891], [2.407, 1.203, 21.95], [2.406, 7.696, 23.523], [4.137, 3.962, 18.782], [7.592, 7.861, 20.015], [9.406, 9.175, 22.141], [6.023, 7.493, 15.074], [5.909, 2.455, 23.532], [9.684, 2.781, 18.14], [5.862, 1.399, 19.822], [0.662, 7.804, 20.046], [2.416, 6.748, 19.76], [5.904, 6.454, 21.933], [7.711, 3.404, 16.342], [0.659, 5.037, 22.416], [2.407, 3.921, 22.135], [7.658, 8.843, 23.956], [0.657, 3.599, 23.95], [4.102, 0.064, 20.301], [9.407, 7.699, 23.524], [5.828, 5.204, 18.223], [5.854, 10.413, 18.432], [7.392, 9.869, 16.332], [4.37, 7.746, 19.577], [4.142, 2.596, 20.247], [9.396, 6.729, 19.775], [4.157, 10.289, 22.432], [7.668, 0.099, 20.295], [9.41, 6.451, 21.937], [0.706, 4.029, 18.719], [7.658, 10.291, 22.434], [5.909, 3.925, 22.137], [7.658, 1.157, 23.909], [2.408, 2.452, 23.532], [0.657, 10.289, 22.433], [9.411, 3.921, 22.132], [7.66, 5.037, 22.413], [0.66, 1.156, 23.909], [4.155, 8.841, 23.952], [9.41, 1.49, 19.815], [4.158, 1.155, 23.908], [4.083, 9.122, 16.476], [4.188, 5.321, 20.309], [2.513, 5.368, 18.249], [3.6, 1.209, 15.025], [5.908, 9.179, 22.145], [7.661, 3.6, 23.947], [5.908, 1.207, 21.95], [5.906, 7.697, 23.523], [2.405, 2.89, 18.332], [7.718, 9.363, 18.575], [0.652, 2.631, 20.185], [4.157, 5.037, 22.415], [2.406, 9.176, 22.141], [7.678, 5.296, 20.226], [9.408, 1.202, 21.951], [9.32, 0.179, 18.287], [7.655, 6.402, 23.887], [0.63, 0.074, 20.212], [2.389, 1.458, 19.875], [0.712, 5.319, 20.259], [6.648, 7.799, 17.6], [4.156, 3.598, 23.948], [7.804, 3.967, 18.199], [4.014, 9.412, 18.465], [6.044, 6.543, 19.778], [0.695, 9.898, 16.472], [7.628, 2.561, 19.693], [5.539, 2.616, 18.136], [2.435, 0.174, 18.328], [9.455, 5.293, 18.285], [7.426, 5.404, 14.578], [8.513, 8.836, 13.573], [2.49, 9.987, 15.565], [2.021, 7.044, 12.68], [9.664, 2.298, 12.459], [2.304, 8.114, 18.218], [9.41, 0.881, 15.934], [4.231, 6.616, 16.324], [1.145, 3.415, 11.99], [3.259, 5.718, 14.157], [8.498, 7.772, 15.374], [5.876, 1.717, 15.954]]}, "structure_after_r2SCAN": {"cell_angstrom": [10.5, 10.5, 29.0], "elements": "O Si O Si O O Si Si O Si O Si O O O O Si O O O O Si Si O O O Si O O O O O Si O O O O Si O O O O Si O O Si Si Si O O O Si O O Si O O O O O O Si Si O O O O O Si Si Si Si O Hf O O Hf O O O Hf Hf O O O Hf O Hf O Hf O O Hf O O O O Hf O O O O O Hf Hf O O Hf Hf O O Hf Hf O Hf O O Hf O O O O O O O O Hf O Hf O Hf O O O O O O Hf O O O Hf Hf Hf O O O O O Sr In In Sr O O Sr Sr Sr O O Sr", "tags": "00111000011111000101011110011001010101110110101111110011011000000000001111222222211212111121222212111111212122222222212111122221112212121111211111111111111111111", "positions_angstrom": [[10.264, 2.8, 5.322], [2.263, 7.018, 6.866], [5.303, 5.176, 12.35], [6.466, 0.606, 12.122], [3.721, 6.446, 10.725], [3.798, 2.827, 8.111], [10.419, 5.594, 7.361], [8.931, 3.667, 5.83], [3.517, 6.931, 5.863], [4.954, 5.288, 10.757], [4.351, 1.109, 9.924], [3.633, 2.574, 9.682], [0.114, 5.613, 12.124], [2.066, 1.268, 13.022], [2.628, 7.058, 8.446], [5.298, 7.05, 7.687], [6.586, 6.3, 8.279], [4.956, 1.0, 12.694], [7.691, 7.498, 8.344], [8.897, 6.269, 10.188], [1.378, 5.684, 6.683], [1.22, 10.355, 12.713], [3.653, 1.66, 13.415], [9.075, 2.626, 9.866], [0.905, 10.422, 11.103], [4.754, 1.205, 6.169], [3.985, 2.627, 6.506], [6.296, 10.155, 10.806], [2.336, 9.311, 13.311], [5.816, 10.239, 8.14], [1.142, 0.468, 5.952], [6.138, 5.819, 9.781], [9.658, 3.0, 8.392], [10.319, 10.026, 13.47], [2.437, 2.69, 5.958], [5.275, 4.398, 14.893], [10.167, 6.987, 8.138], [9.086, 5.827, 11.712], [4.507, 3.821, 10.321], [4.229, 8.909, 9.791], [7.506, 3.908, 5.044], [1.763, 8.213, 10.412], [5.164, 10.252, 9.652], [3.308, 9.922, 7.262], [7.262, 10.337, 13.298], [5.055, 7.336, 6.099], [0.724, 9.405, 9.867], [9.076, 7.475, 9.183], [8.268, 4.384, 11.827], [7.182, 1.995, 11.674], [9.689, 8.821, 9.862], [4.359, 4.636, 13.618], [1.452, 8.335, 6.358], [1.031, 9.946, 8.358], [3.198, 7.687, 9.789], [2.172, 2.596, 10.206], [5.306, 8.948, 5.876], [3.601, 3.254, 13.106], [8.35, 6.957, 12.591], [5.923, 6.235, 5.234], [10.247, 4.506, 8.544], [1.723, 9.815, 6.936], [6.281, 4.722, 5.805], [6.855, 5.044, 7.294], [4.933, 3.802, 5.877], [8.547, 2.899, 7.213], [9.44, 5.187, 6.14], [0.447, 2.175, 7.806], [0.943, 2.064, 6.237], [4.836, 10.209, 6.834], [7.466, 7.871, 15.873], [8.607, 2.775, 11.47], [9.948, 8.017, 17.904], [1.138, 9.193, 18.106], [1.221, 6.315, 23.462], [1.216, 8.757, 23.523], [9.97, 2.369, 23.1], [2.967, 6.364, 21.503], [4.716, 6.314, 23.46], [2.968, 1.117, 21.519], [2.967, 7.61, 23.092], [4.714, 3.819, 18.276], [8.174, 7.747, 19.691], [9.967, 9.089, 21.71], [6.325, 7.296, 14.917], [6.47, 2.369, 23.101], [10.271, 2.618, 17.672], [6.421, 1.303, 19.394], [1.239, 7.686, 19.604], [2.974, 6.613, 19.338], [6.464, 6.368, 21.502], [8.202, 3.136, 15.924], [1.22, 4.952, 21.985], [2.968, 3.835, 21.703], [8.219, 8.757, 23.525], [1.218, 3.514, 23.519], [4.66, -0.026, 19.864], [9.968, 7.613, 23.093], [6.468, 5.012, 17.808], [6.431, 10.275, 18.025], [7.91, 9.494, 15.943], [4.874, 7.634, 19.244], [4.698, 2.498, 19.782], [9.947, 6.569, 19.364], [4.718, 10.204, 22.001], [8.219, 0.006, 19.89], [9.971, 6.365, 21.506], [1.252, 3.912, 18.275], [8.219, 10.205, 22.003], [6.47, 3.84, 21.706], [8.219, 1.072, 23.478], [2.968, 2.367, 23.101], [1.218, 10.204, 22.002], [9.972, 3.835, 21.701], [8.221, 4.951, 21.982], [1.221, 1.07, 23.478], [4.716, 8.755, 23.521], [9.973, 1.385, 19.396], [4.719, 1.069, 23.476], [4.691, 9.262, 16.096], [4.754, 5.184, 19.832], [3.049, 5.254, 17.805], [3.796, 1.299, 14.97], [6.469, 9.093, 21.713], [8.222, 3.514, 23.516], [6.469, 1.121, 21.519], [6.467, 7.611, 23.092], [2.946, 2.764, 17.889], [8.278, 9.207, 18.262], [1.201, 2.538, 19.758], [4.718, 4.951, 21.984], [2.967, 9.09, 21.71], [8.235, 5.197, 19.809], [9.969, 1.116, 21.52], [9.83, 0.039, 17.902], [8.216, 6.317, 23.456], [1.175, -0.022, 19.79], [2.934, 1.374, 19.442], [1.264, 5.209, 19.821], [7.04, 7.618, 17.45], [4.717, 3.512, 23.517], [8.303, 3.805, 17.741], [4.564, 9.296, 18.132], [6.602, 6.421, 19.33], [1.092, 9.764, 16.125], [8.19, 2.45, 19.26], [6.093, 2.42, 17.683], [2.966, 0.04, 17.924], [9.982, 5.132, 17.867], [7.524, 5.121, 14.338], [8.626, 8.741, 13.619], [2.916, 9.947, 15.369], [1.835, 7.074, 12.702], [9.724, 2.31, 12.487], [2.88, 7.988, 17.734], [9.88, 1.024, 15.616], [4.326, 6.616, 15.969], [1.224, 3.456, 12.037], [3.199, 5.703, 13.937], [8.832, 7.257, 15.217], [6.206, 0.908, 15.683]]}, "run_times": ["melt and quench of 2 cells with the learned potential PET-MAD, 64 runs (161 atoms): 3,834 to 8,552 s each on 4 vCPUs (AMD EPYC).", "r²SCAN relaxation, 128 runs (161 atoms): 103 to 1,333 s each on 16 vCPUs (AMD EPYC, Intel Xeon).", "HSE06 single point, 4 runs (161 atoms): 414 to 574 s each on 16 vCPUs (AMD EPYC)."]}